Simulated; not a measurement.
{"formula": "TmNi4B", "space_group": "P6/mmm", "property": "electric field gradients and quadrupole couplings", "method": {"name": "r²SCAN", "program": "our DFT code", "known_error": "In our tests on 74 crystals, 83 quadrupole couplings of various elements lay typically 10% from the measured ones, and within 25% four times in five, though small ones can be far off."}, "notes": ["The gradients are for atoms at rest. Vzz is the tensor's principal value of largest size. A coupling is the size of eQVzz/h, for the isotope's tabulated quadrupole moment Q (Stone, IAEA, INDC(NDS)-0833, 2021). A site's number counts its element's sites in the structure's order.", "In our tests on five metals of lanthanides with 4f in the core, each relaxed in both codes, our DFT code's and VASP's gradients at atoms other than the lanthanide and Pt differed by up to a quarter, and small ones and their asymmetries by more.", "Any hyperfine field from the 4f moments of Tm is left out.", "The remaining notes are on the crystal's structure and ground state.", "Tm is calculated as trivalent, with its 4f electrons held in the core, so their moment and levels are left out. Its PAW file is pslibrary's, regenerated with an added f projector that was set by agreement with VASP."], "caution": "Some of these results are doubtful; see the notes after them.", "values": {"sites": {"Tm1": {"Vzz_1e21_V_per_m2": null}, "Tm2": {"Vzz_1e21_V_per_m2": null}, "Ni1": {"Vzz_1e21_V_per_m2": -0.49, "asymmetry": 0.0, "isotope": "61Ni", "quadrupole_coupling_size_MHz": 1.93, "highest_NQR_line_MHz": 0.966}, "Ni2": {"Vzz_1e21_V_per_m2": -3.95, "asymmetry": 0.22, "isotope": "61Ni", "quadrupole_coupling_size_MHz": 15.5, "highest_NQR_line_MHz": 7.79}, "B": {"Vzz_1e21_V_per_m2": -0.61, "asymmetry": 0.0, "Vzz_axis": "along c", "isotope": "11B", "quadrupole_coupling_size_MHz": 0.6, "highest_NQR_line_MHz": 0.3}}}, "structure": {"cell": {"a": 4.892, "c": 6.875}, "sites": [["Tm", "1a", 0, 0, 0], ["Tm", "1b", 0, 0, 0.5], ["Ni", "2c", "1/3", "2/3", 0], ["Ni", "6i", 0.5, 0, 0.2909], ["B", "2d", "1/3", "2/3", 0.5]], "relaxed_in": "r²SCAN", "starting_structure": "a measured one from the Crystallography Open Database"}, "ground_state": {"method": "r²SCAN", "program": "our DFT code", "energy_above_hull_meV_per_atom": 0, "magnetic_order_without_4f_moments": "none"}, "notes_on_the_results": {"notes": ["In 10²¹ V/m², Vzz comes out as +14.9 (asymmetry 0.00) at Tm1 and +16.2 (asymmetry 0.00) at Tm2. That isn't given as a value, since the 4f electrons are frozen as a round shell, which leaves out their own gradient.", "By Löwdin's projections, B's p orbital along the axis of Vzz holds 1.02 electrons, and the two across it 0.90 each on average. These counts move charge from anions to cations, so they compare only between sites with like neighbours, and to about 0.03 electron. In our tests an imbalance of under 0.2 electron followed the gradient poorly.", "The gradient at Ni1 and Ni2 is less sure than the known error says. In our repeats of gradients over 0.3 × 10²¹ V/m² that passed our other checks, our DFT code's and VASP's sizes differed by over a quarter at 17 of 48 sites of Ni and 12 of 44 of Ir, against 4% of all others.", "At Ni1 and Ni2, a coarser mesh of k-points may change the gradient by up to a quarter, or by 0.04 × 10²¹ V/m² where it is small."]}, "run_times": {"this_property": ["Our DFT code, r²SCAN single point with electric field gradients (12 atoms, 1,690 k-points): 15 s on 16 vCPUs (AMD EPYC).", "Our DFT code, r²SCAN single point with electric field gradients (12 atoms, 700 k-points): 33 s on 4 vCPUs (AMD EPYC).", "Our DFT code, r²SCAN single point (12 atoms, 700 k-points): 31 s on 4 vCPUs (AMD EPYC).", "Together these used 8.3 vCPU-minutes."]}}